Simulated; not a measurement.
{"formula": "Y4AlSi3", "space_group": "Pmm2", "property": "electric field gradients and quadrupole couplings", "method": {"name": "r²SCAN", "program": "dft", "known_error": "In our tests on 74 crystals, 83 quadrupole couplings of various elements lay typically 10% from the measured ones, and within 25% four times in five, though small ones can be far off."}, "notes": ["The gradients are for atoms at rest. Vzz is the tensor's principal value of largest size. A coupling is the size of eQVzz/h, for the isotope's tabulated quadrupole moment Q (Stone, IAEA, INDC(NDS)-0833, 2021). A site's number counts its element's sites in the structure's order."], "structure": {"cell": {"a": 3.907, "b": 4.321, "c": 10.711}, "sites": [["Y", "1a", 0, 0, 0], ["Y", "1b", 0, 0.5, 0.4927], ["Y", "1c", 0.5, 0, 0.2754], ["Y", "1d", 0.5, 0.5, 0.7799], ["Al", "1a", 0, 0, 0.7076], ["Si", "1b", 0, 0.5, 0.213], ["Si", "1c", 0.5, 0, 0.5574], ["Si", "1d", 0.5, 0.5, 0.064]], "relaxed_in": "r²SCAN", "starting_structure": "a guess, made by putting other elements into a structure that a learned potential had relaxed, and scaling its cell"}, "values": {"sites": {"Y1": {"Vzz_1e21_V_per_m2": 1.24, "asymmetry": 0.04}, "Y2": {"Vzz_1e21_V_per_m2": 1.2, "asymmetry": 0.16}, "Y3": {"Vzz_1e21_V_per_m2": 0.81, "asymmetry": 0.32}, "Y4": {"Vzz_1e21_V_per_m2": -4.38, "asymmetry": 0.13}, "Al": {"Vzz_1e21_V_per_m2": 1.3, "asymmetry": 0.8, "Vzz_axis": "along a", "isotope": "27Al", "quadrupole_coupling_size_MHz": 4.6, "highest_NQR_line_MHz": 1.26}, "Si1": {"Vzz_1e21_V_per_m2": -2.71, "asymmetry": 0.76}, "Si2": {"Vzz_1e21_V_per_m2": -0.98, "asymmetry": 0.45}, "Si3": {"Vzz_1e21_V_per_m2": -2.89, "asymmetry": 0.69}}}, "ground_state": {"method": "r²SCAN", "program": "dft", "energy_above_hull_meV_per_atom": 8, "magnetic_order": "none"}, "notes_on_the_results": {"notes": ["By Löwdin's projections, Al's p orbital along the axis of Vzz holds 0.70 electrons, and the two across it 0.89 each on average. These counts move charge from anions to cations, so they compare only between sites with like neighbours, and to about 0.03 electron. In our tests an imbalance of under 0.2 electron followed the gradient poorly.", "At Y1, Y2, Y3, Y4, Si1, Si2 and Si3, a coarser mesh of k-points may change the gradient by up to a quarter, or by 0.04 × 10²¹ V/m² where it is small."]}, "run_times": {"this_property": ["r²SCAN single point with electric field gradients, 2 runs (8 atoms): 7 s (1,080 k-points) and 18 s (2,240 k-points) on 16 vCPUs (AMD EPYC).", "r²SCAN single point (8 atoms, 528 k-points): 32 s on 4 vCPUs (AMD EPYC).", "Together these used 8.8 vCPU-minutes."]}}